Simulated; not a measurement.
{"formula": "GaIrSe3", "space_group": "Pnma", "property": "band gap", "method": {"name": "HSE06, without phonons or spin–orbit coupling, but for the values that name the coupling", "program": "dft", "known_error": "In our tests on nine compounds of Pd, Pt or Ir without moments, none an oxide, fluoride or chloride, HSE06 missed the measured gap by 0.3 eV on average, either way."}, "notes": ["In our tests on eight semiconductors of Ru or Ir, HSE06's gaps were 0.3 eV wider than measured on average, and r²SCAN's were the nearer in six.", "HSE06's band edges were sought on its k-mesh, at points where the ground state's bands lie at or near their edges, and where its own levels pointed to a narrower gap. So a place that symmetry doesn't fix is usually taken from those bands, and is only rough.", "The change that spin–orbit coupling makes to the gap is from HSE06 made self-consistent with it.", "Coordinates of k are in the reciprocal axes of the conventional cell."], "values": {"band_gap_eV": 2.35, "gap_type": "indirect, but nearly direct", "valence_top_at": "near k = (0, 0.05, 0)", "conduction_bottom_at": "Γ", "least_direct_gap_eV": 2.36, "least_direct_gap_at": "Γ", "band_gap_with_spin_orbit_eV": 2.23, "least_direct_gap_with_spin_orbit_eV": 2.25}, "structure": {"cell": {"a": 10.218, "b": 3.805, "c": 12.641}, "sites": [["Ga", "4c", 0.2481, 0.25, 0.2077], ["Ir", "4c", 0.4035, 0.25, 0.8945], ["Se", "4c", 0.2605, 0.25, 0.3979], ["Se", "4c", 0.3981, 0.25, 0.6947], ["Se", "4c", 0.4392, 0.25, 0.0905]], "relaxed_in": "r²SCAN", "starting_structure": "a guess, made by putting other elements into another crystal's structure, and relaxing or resizing it with learned potentials"}, "ground_state": {"method": "r²SCAN", "program": "dft", "energy_above_hull_meV_per_atom": 0, "band_gap_eV": 1.6, "band_gap_with_spin_orbit_eV": 1.52, "magnetic_order": "none"}, "notes_on_the_results": {"notes": ["At their nearest, the two edges' k-points lie 0.08 Å⁻¹ apart."]}, "run_times": {"this_property": ["HSE06 single point with band energies (20 atoms, 24 k-points, bands at 9 k-points): 52 s on 32 vCPUs (AMD EPYC).", "HSE06 single point with band energies (20 atoms, 10 k-points, bands at 2 k-points): 24 s on 16 vCPUs (AMD EPYC).", "HSE06+SOC single point with band energies (20 atoms, 10 k-points, bands at 2 k-points): 2.1 min on 32 vCPUs (AMD EPYC).", "Together these used 1.7 vCPU-hours."]}}